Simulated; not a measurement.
{"formula": "SrMgBr4", "space_group": "P2/m", "property": "Bader charges", "method": {"name": "r²SCAN+rVV10, with Bader's analysis of the density", "program": "our DFT code", "known_error": "In our tests on over 100 crystals, our DFT code's and VASP's mean charges of an element differed by 0.01 e in the median, and by about 0.3 e at most, in perchlorates, where our DFT code's match a calculation with all the electrons."}, "notes": ["A Bader charge is not an oxidation state: in a salt it's usually smaller, and in an alloy it also counts how the atoms share the space.", "Our own script averages the atoms' charges, and gives any maximum of the density on a bond between two like atoms of a non-metal or metalloid to those atoms.", "The remaining notes are on the crystal's structure and ground state.", "The gap of a halide in r²SCAN+rVV10 is typically 25 to 35% too narrow, by our tests."], "values": {"mean_charges_e": {"Sr": 1.57, "Mg": 1.72, "Br": -0.82}, "mean_basin_volumes_Å3": {"Sr": 19.2, "Mg": 6.2, "Br": 40.4}}, "structure": {"cell": {"a": 6.253, "b": 4.112, "c": 7.341, "beta": 91.52}, "sites": [["Sr", "1a", 0, 0, 0], ["Mg", "1f", 0, 0.5, 0.5], ["Br", "2m", 0.237, 0, 0.3636], ["Br", "2n", 0.2563, 0.5, 0.801]], "relaxed_in": "r²SCAN+rVV10", "starting_structure": "a calculated one from the Alexandria database"}, "ground_state": {"method": "r²SCAN+rVV10", "program": "our DFT code", "energy_above_hull_meV_per_atom": 76, "magnetic_order": "none"}, "run_times": {"this_property": ["Our DFT code, r²SCAN+rVV10 single point with Bader charges (6 atoms, 210 k-points): 20 s on 4 vCPUs (Intel Xeon)."]}}